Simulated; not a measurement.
{"formula": "Sb2S3", "space_group": "Pnma", "property": "the gap in a hybrid whose exact exchange follows the crystal's screening at every distance", "method": {"name": "a range-separated dielectric-dependent hybrid, starting from the crystal as relaxed in r²SCAN+rVV10", "program": "dft", "run_in": "DD-RSH-CAM with spin–orbit coupling", "in_general": "DD-RSH-CAM (Chen et al., 2018, Phys. Rev. Materials 2, 073803) has full exact exchange at short range, and at long range a share 1/ε∞, by r²SCAN. Elements beyond Ni bring spin–orbit coupling, except beside some lanthanides. Zero-point motion is omitted. On 37 semiconductors without O or Cu, at measured cells, its mean error was 0.16 eV, and plain HSE06's 0.22. Many oxides' gaps are 0.5 to 1 eV too wide. The DFT code gives the permittivity, the screening and the levels. Our own scripts fit the range, and find the band edges, taking levels between the k-mesh's points from a like hybrid of shorter range."}, "caution": "Some of these results are doubtful; see the notes after them.", "values": {"band_gap_by_DD-RSH-CAM_in_eV": 1.74, "excess_of_the_least_direct_gap_over_the_band_gap_by_DD-RSH-CAM_in_eV": 0.09, "electronic_permittivity_by_r²SCAN": 11.16, "inverse_range_of_the_screening_in_Å⁻¹": 1.23}, "structure": {"cell": {"a": 11.479, "b": 3.842, "c": 11.214}, "sites": [["Sb", "4c", 0.0289, 0.25, 0.1732], ["Sb", "4c", 0.3526, 0.25, 0.965], ["S", "4c", 0.0496, 0.25, 0.6223], ["S", "4c", 0.2046, 0.25, 0.3091], ["S", "4c", 0.376, 0.25, 0.5608]], "relaxed_in": "r²SCAN+rVV10", "starting_structure": "a measured one from the Crystallography Open Database"}, "notes_on_the_results": {"notes": ["The DFT code calculated the crystal as relaxed in r²SCAN+rVV10, with no atom moved, and made its orbitals self-consistent in the dielectric-dependent hybrid DD-RSH-CAM. Here its share of exact exchange falls from 100% at short range to 9.0% at long range, and the rest is PBE's. The share is half way down when two electrons are 0.39 Å apart.", "The share at long range is the inverse of the electronic permittivity, which by perturbation theory in r²SCAN is 11.2, the mean of the principal values 7.7, 12.1 and 13.6. One share is a rough description of screening that differs so much by direction.", "The inverse range, μ = 1.23 Å⁻¹, is fitted to the screening, as calculated at 2054 wavevectors in the random-phase approximation on r²SCAN's bands.", "Band gap in DD-RSH-CAM, with spin–orbit coupling: 1.74 eV, indirect, from Γ to a point near k = (0, 0, 0.36). At their nearest, the two edges' k-points lie 0.20 Å⁻¹ apart. The least direct gap is 1.83 eV, at Γ. Without the coupling the band gap is 1.79 eV. The change that the coupling makes was found on a coarser k-mesh. Here k is in the reciprocal axes of the conventional cell."]}, "run_times": {"this_calculation": ["r²SCAN DFPT permittivity and Born charges with their ground state (20 atoms, 32 k-points, 160-point k-mesh for the field's response in a reduced basis): 21 min on 16 vCPUs (Intel Xeon).", "RPA@r²SCAN dielectric matrix at one q-point with its ground state (20 atoms, 2 k-points, 2,063 empty bands, 150 eV screening cutoff): 3.8 min on 16 vCPUs (Intel Xeon).", "DD-RSH-CAM single point (20 atoms, 32 k-points): 93 s on 32 vCPUs (AMD EPYC).", "DD-RSH-CAM single point (20 atoms, 6 k-points): 33 s on 16 vCPUs (Intel Xeon).", "DD-RSH-CAM's screened stand-in single point with band energies (20 atoms, 32 k-points, bands at 1 k-point): 4.8 min on 32 vCPUs (Intel Xeon).", "DD-RSH-CAM's screened stand-in single point with band energies (20 atoms, 6 k-points, bands at 5 k-points): 69 s on 16 vCPUs (AMD EPYC).", "r²SCAN+SOC single point with band energies (20 atoms, 12 k-points, with a search for the band edges over many further k-points): 24 min on 16 vCPUs (Intel Xeon).", "DD-RSH-CAM+SOC single point (20 atoms, 6 k-points): 11 min on 16 vCPUs (Intel Xeon).", "DD-RSH-CAM's screened stand-in+SOC single point with band energies (20 atoms, 6 k-points, bands at 2 k-points): 15 min on 32 vCPUs (Intel Xeon).", "Together these used 28 vCPU-hours."]}}